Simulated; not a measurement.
{"formula": "Cu4AgBi", "space_group": "F-43m", "property": "optical response and colour of a metal", "method": {"name": "r²SCAN", "program": "dft", "known_error": "In our tests on 21 metals, its reflectance near 633 nm missed the measured one by 4 percentage points in the median, but by 19 to 28 in copper, TiN and AuAl₂, and in an earlier test by 38 in VN."}, "notes": ["The spectrum is that of independent particles, without local fields or spin–orbit coupling. The free electrons' damping isn't calculated, but taken as 0.1 eV. The transitions between bands are smeared by 0.1 eV, and their lifetimes, which would smooth peaks and dips, are left out.", "A reflectance is a flat surface's at normal incidence, and the colour is that of its mirror reflection in daylight. They and ε are means over polarisations. The film is free-standing and has that mean ε, and the sunlight is AM1.5G. The sphere is far smaller than the wavelength, and a value for a range is a mean over photon energy. The dip is the lowest clear local minimum from 390 to 750 nm, and its place is only rough.", "r²SCAN puts the filled d bands of Cu too high, so any transitions from them begin too low, in a true metal by some tenths of an eV.", "The lowest plasmon is taken as the first energy at which ε₁ rises through zero with an ε₂ under 2, or under 5 if that zero is sharp. The strongest peak of energy loss can lie far higher. Over 8 eV ε₁ often grazes zero, so the plasmon can be many eV wide, and another zero could have counted. Its energy hasn't been tested against measurement."], "structure": {"cell": {"a": 7.12}, "sites": [["Cu", "16e", 0.6259, 0.6259, 0.6259], ["Ag", "4a", 0, 0, 0], ["Bi", "4c", 0.25, 0.25, 0.25]], "relaxed_in": "r²SCAN", "starting_structure": "a calculated one from the Alexandria database"}, "values": {"unscreened_plasma_energy_of_free_electrons_eV": 4.69, "lowest_plasmon_eV": 12.12, "interband_onset_eV": null, "reflectance_percent": {"450 nm": 55, "550 nm": 62, "633 nm": 68, "650 nm": 68}, "permittivity_at_633_nm": {"ε1": -12, "ε2": 19}, "dip_in_reflectance": {"wavelength_nm": 460, "reflectance_percent": 55}, "interband_ε2": {"0.5 eV": 87, "0.75 eV": 65, "1 eV": 93, "1.25 eV": 59, "1.5 eV": 23, "2 eV": 18, "3 eV": 14, "5 eV": 5.7}, "plasmonic_quality_−ε1/ε2_at_633_nm": 0.65, "colour_CIELAB": {"L*": 83, "a*": 2, "b*": 6, "C*": 6}, "sunlight_absorbed_by_an_opaque_piece_percent": 30, "daylight_through_a_10_nm_film_percent": 25, "absorption_of_a_small_sphere_in_water_um2_per_um3": {"400 to 700 nm": 16, "700 to 1350 nm": 2.9}, "mean_interband_ε2_from_800_to_2500_nm": 65}, "ground_state": {"method": "r²SCAN", "program": "dft", "energy_above_hull_meV_per_atom": 131, "magnetic_order": "none"}, "notes_on_the_results": {"notes": ["The mean ε₁ first rises through zero at 0.74 eV, but with an ε₂ of 71 that is too damped to count as a plasmon. The lowest zero that is sharp, or has little loss, is the plasmon at 12.12 eV.", "Up to 8 eV, the mean ε₂ of the transitions between bands has local peaks of 88 at 0.5 eV and 93 at 1.0 eV. It is already over 1 at 0.3 eV, the lowest energy that is looked at, so no onset is given. A clear window, in which it stays under 1 just above the plasmon, is looked for only where the plasmon lies under 5 eV.", "The absorption of a small sphere of it in water has no strong, clear peak between 0.5 and 5 eV, but rises to 94 μm² per μm³ by 5 eV. The sphere's plasmon needs ε₁ near −3.5 and a small ε₂."]}, "run_times": {"this_property": ["r²SCAN single point with independent-particle optics (6 atoms, 9×9×9 k-mesh, 85 bands, k·p interpolation between the k-points): 21 s on 4 vCPUs (AMD EPYC)."]}}